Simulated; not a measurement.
{"formula": "HfZr2", "space_group": "Pnma", "property": "electric field gradients and quadrupole couplings", "method": {"name": "r²SCAN", "program": "dft", "known_error": "In our tests on 74 crystals, 83 quadrupole couplings of various elements lay typically 10% from the measured ones, and within 25% four times in five, though small ones can be far off."}, "notes": ["The gradients are for atoms at rest. Vzz is the tensor's principal value of largest size. A coupling is the size of eQVzz/h, for the isotope's tabulated quadrupole moment Q (Stone, IAEA, INDC(NDS)-0833, 2021). A site's number counts its element's sites in the structure's order.", "Spin–orbit coupling is left out, which can move the gradients at and beside Hf. In our tests it moved some heavy elements' by next to nothing, and Bi's in Bi₂Se₃ by over half."], "caution": "Some of these results are doubtful; see the notes after them.", "values": {"sites": {"Hf": {"Vzz_1e21_V_per_m2": 10.6, "asymmetry": 0.2, "Vzz_axis": "along b", "isotope": "177Hf", "quadrupole_coupling_size_MHz": 865, "highest_NQR_line_MHz": 185}, "Zr1": {"Vzz_1e21_V_per_m2": 3.81, "asymmetry": 0.09, "isotope": "91Zr", "quadrupole_coupling_size_MHz": 16.2, "highest_NQR_line_MHz": 4.86}, "Zr2": {"Vzz_1e21_V_per_m2": 4.99, "asymmetry": 0.24, "isotope": "91Zr", "quadrupole_coupling_size_MHz": 21.2, "highest_NQR_line_MHz": 6.29}}}, "structure": {"cell": {"a": 5.602, "b": 5.114, "c": 9.683}, "sites": [["Hf", "4c", 0.1701, 0.25, 0.1681], ["Zr", "4c", 0.1606, 0.25, 0.8331], ["Zr", "4c", 0.1679, 0.25, 0.4985]], "relaxed_in": "r²SCAN", "starting_structure": "a calculated one from the Alexandria database"}, "ground_state": {"method": "r²SCAN", "program": "dft", "energy_above_hull_meV_per_atom": 40, "magnetic_order": "none"}, "notes_on_the_results": {"notes": ["At Zr1 and Zr2, a coarser mesh of k-points may change the gradient by up to a quarter, or by 0.04 × 10²¹ V/m² where it is small.", "The remaining notes are on the crystal's structure and ground state.", "The crystal lies 40 meV per atom above another structure of this formula, one from OQMD in space group P6/mmm."]}, "run_times": {"this_property": ["r²SCAN single point with electric field gradients, 2 runs (12 atoms): 17 s (336 k-points) and 31 s (700 k-points) on 16 vCPUs (Intel Xeon)."]}}